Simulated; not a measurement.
{"series": "Capture at the (+2/+1) level of Sn_In in bixbyite In₂O₃, alone and with a neighbouring defect", "what_changes": "the neighbour", "about": "These values are gathered from the members' own records, and the series may have further members that aren't given here. A pair of members is compared in the methods that have both. The methods disagree on it if two put it in opposite orders, each by more than any stated margin, and it's otherwise too close to tell if one is within that margin. Signs are counted likewise. A percentage is null where the mean size is within the margin. Agreement between methods doesn't show that they're right.", "quantities": [{"quantity": "the level above the valence band, in eV", "methods_and_checks": ["DFT, in supercells of 120 to 224 sites, with the screened hybrid HSE06, r²SCAN with 1/ε∞ of exact exchange (DD-r²SCAN), the middle-range hybrid HISS and plain r²SCAN. Each has its own band edges and its own curves, along the line between the two charges' minima. A small v is a vacancy. HSE06's levels passed their lab check, missing 55 measured ones, mostly in Si, Ge and GaN, by 0.13 eV on average (10% of the gap), while HISS's and r²SCAN's failed it. HSE06's differences within a host missed by 0.14 eV, nearly their own mean size, its only three in oxides were about 0.4 eV too shallow, and no gate oxide or silicon nitride was checked."], "members": [{"member": "Sn_In–v_In", "note": "It lies on site 1 of In's 2 kinds (6 O at a mean 2.18 Å in the crystal) and site 2 of In's 2 kinds (6 O at a mean 2.19 Å in the crystal). Its own record has further notes. It's outside the gap in r²SCAN.", "HSE06": 0.59, "DD-r²SCAN": 1.16, "HISS": 1.12, "r²SCAN": -0.05}, {"member": "Sn_In–v_O", "note": "It lies on site 2 of In's 2 kinds (6 O at a mean 2.19 Å in the crystal). +2 is never the stable charge. Its own record has further notes.", "HSE06": 2.05, "DD-r²SCAN": 2.58, "HISS": 2.64, "r²SCAN": 1.29}, {"member": "C_O–Sn_In", "note": "It lies on site 2 of In's 2 kinds (6 O at a mean 2.19 Å in the crystal). +1 is never the stable charge. Its own record has further notes.", "HSE06": 2.34, "DD-r²SCAN": 2.93, "HISS": 2.93, "r²SCAN": 1.65}, {"member": "N_O–Sn_In", "note": "It lies on site 1 of In's 2 kinds (6 O at a mean 2.18 Å in the crystal). Its own record has further notes.", "HSE06": 1.2, "DD-r²SCAN": 1.4, "HISS": 1.57}, {"member": "Sn_In–O_i", "note": "It lies on site 2 of In's 2 kinds (6 O at a mean 2.19 Å in the crystal). Its own record has further notes. It's outside the gap in r²SCAN.", "HSE06": 0.43, "DD-r²SCAN": 0.85, "HISS": 0.84, "r²SCAN": -0.22}]}, {"quantity": "the mean of the two charges' relaxation energies, in eV", "methods_and_checks": ["DFT, in supercells of 120 to 224 sites, with the screened hybrid HSE06, r²SCAN with 1/ε∞ of exact exchange (DD-r²SCAN), the middle-range hybrid HISS and plain r²SCAN. Each has its own band edges and its own curves, along the line between the two charges' minima. A small v is a vacancy. These missed their lab check: 20 in HSE06, mostly in GaN, were too large by 0.17 eV on average (53% of their mean), as an offset and not a factor, though changes within a host were good to 28%."], "members": [{"member": "Sn_In–v_In", "note": "It lies on site 1 of In's 2 kinds (6 O at a mean 2.18 Å in the crystal) and site 2 of In's 2 kinds (6 O at a mean 2.19 Å in the crystal). Its own record has further notes. r²SCAN's rests on an extended curve.", "HSE06": 0.97, "DD-r²SCAN": 1.11, "HISS": 1.23, "r²SCAN": 0.52}, {"member": "Sn_In–v_O", "note": "It lies on site 2 of In's 2 kinds (6 O at a mean 2.19 Å in the crystal). +2 is never the stable charge. Its own record has further notes. HSE06's, DD-r²SCAN's, HISS's and r²SCAN's rest on an extended curve.", "HSE06": 0.72, "DD-r²SCAN": 0.8, "HISS": 0.92, "r²SCAN": 0.59}, {"member": "C_O–Sn_In", "note": "It lies on site 2 of In's 2 kinds (6 O at a mean 2.19 Å in the crystal). +1 is never the stable charge. Its own record has further notes. r²SCAN's rests on an extended curve.", "HSE06": 0.96, "DD-r²SCAN": 1.06, "HISS": 1.14, "r²SCAN": 0.82}, {"member": "N_O–Sn_In", "note": "It lies on site 1 of In's 2 kinds (6 O at a mean 2.18 Å in the crystal). Its own record has further notes. HSE06's, DD-r²SCAN's, HISS's and r²SCAN's rest on an extended curve. In r²SCAN the relaxation energy of N_O–Sn_In(+2) is from a calculated point that the curves leave out, where the carrier has partly spread.", "HSE06": 2.89, "DD-r²SCAN": 3.11, "HISS": 3.45}, {"member": "Sn_In–O_i", "note": "It lies on site 2 of In's 2 kinds (6 O at a mean 2.19 Å in the crystal). Its own record has further notes. HSE06's, DD-r²SCAN's, HISS's and r²SCAN's rest on an extended curve.", "HSE06": 1.29, "DD-r²SCAN": 1.41, "HISS": 1.56}]}, {"quantity": "the classical barrier to capturing an electron, in eV, where the level is in the gap and the curves give one under 2.5", "methods_and_checks": ["DFT, in supercells of 120 to 224 sites, with the screened hybrid HSE06, r²SCAN with 1/ε∞ of exact exchange (DD-r²SCAN), the middle-range hybrid HISS and plain r²SCAN. Each has its own band edges and its own curves, along the line between the two charges' minima. A small v is a vacancy. These missed their lab check: half of 16 in HSE06 were 0.12 to 2.3 eV where the measured activation energy is under 0.09, so a high one doesn't show that the real capture is slow."], "members": [{"member": "Sn_In–v_In", "note": "It lies on site 1 of In's 2 kinds (6 O at a mean 2.18 Å in the crystal) and site 2 of In's 2 kinds (6 O at a mean 2.19 Å in the crystal). Its own record has further notes."}, {"member": "Sn_In–v_O", "note": "It lies on site 2 of In's 2 kinds (6 O at a mean 2.19 Å in the crystal). +2 is never the stable charge. Its own record has further notes. HSE06's, DD-r²SCAN's, HISS's and r²SCAN's rest on an extended curve.", "HSE06": 0.0, "DD-r²SCAN": 0.03, "HISS": 0.0, "r²SCAN": 0.01}, {"member": "C_O–Sn_In", "note": "It lies on site 2 of In's 2 kinds (6 O at a mean 2.19 Å in the crystal). +1 is never the stable charge. Its own record has further notes.", "DD-r²SCAN": 0.06, "HISS": 0.07}, {"member": "N_O–Sn_In", "note": "It lies on site 1 of In's 2 kinds (6 O at a mean 2.18 Å in the crystal). Its own record has further notes. DD-r²SCAN's rests on an extended curve."}, {"member": "Sn_In–O_i", "note": "It lies on site 2 of In's 2 kinds (6 O at a mean 2.19 Å in the crystal). Its own record has further notes.", "HSE06": 0.07}]}, {"quantity": "the classical barrier to capturing a hole, in eV, where the level is in the gap and the curves give one under 2.5", "methods_and_checks": ["DFT, in supercells of 120 to 224 sites, with the screened hybrid HSE06, r²SCAN with 1/ε∞ of exact exchange (DD-r²SCAN), the middle-range hybrid HISS and plain r²SCAN. Each has its own band edges and its own curves, along the line between the two charges' minima. A small v is a vacancy. These missed their lab check: half of 16 in HSE06 were 0.12 to 2.3 eV where the measured activation energy is under 0.09, so a high one doesn't show that the real capture is slow."], "members": [{"member": "Sn_In–v_In", "note": "It lies on site 1 of In's 2 kinds (6 O at a mean 2.18 Å in the crystal) and site 2 of In's 2 kinds (6 O at a mean 2.19 Å in the crystal). Its own record has further notes. HSE06's and DD-r²SCAN's rest on an extended curve.", "HSE06": 0.03, "DD-r²SCAN": 0.0, "HISS": 0.0}, {"member": "Sn_In–v_O", "note": "It lies on site 2 of In's 2 kinds (6 O at a mean 2.19 Å in the crystal). +2 is never the stable charge. Its own record has further notes."}, {"member": "C_O–Sn_In", "note": "It lies on site 2 of In's 2 kinds (6 O at a mean 2.19 Å in the crystal). +1 is never the stable charge. Its own record has further notes. DD-r²SCAN's rests on an extended curve."}, {"member": "N_O–Sn_In", "note": "It lies on site 1 of In's 2 kinds (6 O at a mean 2.18 Å in the crystal). Its own record has further notes."}, {"member": "Sn_In–O_i", "note": "It lies on site 2 of In's 2 kinds (6 O at a mean 2.19 Å in the crystal). Its own record has further notes. DD-r²SCAN's and HISS's rest on an extended curve.", "DD-r²SCAN": 0.04, "HISS": 0.07}]}]}